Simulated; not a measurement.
{"formula": "BaRh2As2", "space_group": "I4/mmm", "property": "relaxed structure and formation energy", "method": {"name": "r²SCAN", "program": "dft", "known_error": "On compounds other than oxides and halides in our tests, it missed measured formation enthalpies by 0.06 eV per atom and volumes by 1.6% on average. Its competing phases and elements may have used any of our builds. Put on one zero, their energies agreed within 0.13 meV per atom in nine of ten, but about one magnetic run in fifty ended in another state."}, "notes": ["A learned potential took the relaxation's first steps, and DFT finished it. No distortion of lower symmetry was looked for, except any that an order of spins or orbitals brings, so the crystal may be unstable against one.", "The hull is built from a list of measured and predicted phases of these elements, in the same method. Most of those were relaxed by a learned potential and then loosely by DFT, which in a few left the potential's cell as it was.", "In our tests the cohesive energies of 22 transition metals missed by 0.4 eV per atom on average, and a compound carries its elements' errors in proportion.", "The states at the Fermi level are averaged over about 0.1 eV.", "The formation energy is relative to bcc Ba, fcc Rh and black As (not its usual form).", "Our list of phases has no other structure of this formula, so none was compared."], "values": {"formation_energy_eV_per_atom": -0.937, "energy_above_hull_meV_per_atom": 0, "cohesive_energy_eV_per_atom": 4.67, "band_gap_eV": 0.0, "states_at_fermi_level_per_eV_per_atom": 0.65, "unenhanced_sommerfeld_coefficient_mJ_per_K2_per_mol_of_atoms": 1.54, "density_g_per_cm3": 7.65, "volume_Å3_per_atom": 21.4, "magnetic_order": "none", "dimensions_of_bonding": 3, "is_polar": false, "nearest_neighbours_Å": {"Rh–As": 2.45, "Ba–As": 3.43}, "neighbours": {"Ba": "8 As at 3.43 Å [BaAs₈ cube]", "Rh": "4 As at 2.45 Å and 4 Rh at 2.87 Å [RhAs₄ tetrahedron]", "As": "4 Rh at 2.45 Å and 4 Ba at 3.43 Å"}, "shortest_distances_of_other_pairs_Å": {"Ba–Rh": 3.84}, "lowest_mixture_of_other_formulas": [{"formula": "BaRhAs2", "space_group": "Cmcm", "share_of_atoms": 0.4, "formation_energy_eV_per_atom": -0.924, "structure_is_from": "Alexandria"}, {"formula": "Rh2As", "space_group": "Fm-3m", "share_of_atoms": 0.3, "formation_energy_eV_per_atom": -0.525, "structure_is_from": "the Materials Project"}, {"formula": "BaRhAs", "space_group": "P2_13", "share_of_atoms": 0.3, "formation_energy_eV_per_atom": -1.026, "structure_is_from": "OQMD"}], "energy_above_that_mixture_meV_per_atom": -102}, "structure": {"cell": {"a": 4.052, "c": 13.034}, "sites": [["Ba", "2a", 0, 0, 0], ["Rh", "4d", 0, 0.5, 0.25], ["As", "4e", 0, 0, 0.355]], "relaxed_in": "r²SCAN", "before_relaxation": {"source": "a calculated one from the Materials Project", "space_group": "I4/mmm", "cell": {"a": 4.061, "c": 13.06}, "sites": [["Ba", "2a", 0, 0, 0], ["Rh", "4d", 0, 0.5, 0.25], ["As", "4e", 0, 0, 0.3548]]}}, "notes_on_the_results": {"notes": ["Through its 8 As, Ba shares faces with 4 Ba, edges with 4 Ba and 8 Rh, and corners with 16 Rh. Through its 4 As, Rh shares edges with 4 Ba and 4 Rh, and corners with 8 Ba and 4 Rh (Rh–As–Rh 112°).", "The relaxed crystal is itself among the listed phases, one from the Materials Project, and the Materials Project or the COD lists a sample in its space group.", "No lower state came from starting with parallel or opposed spins."]}, "run_times": {"relaxation_and_ground_state": ["r²SCAN single point, 10 runs: from 6 s (5 atoms, 288 k-points, light settings) to 13 s (10 atoms, 144 k-points, spin-polarised, light settings) on 4 vCPUs (AMD EPYC), summing to 99 s.", "r²SCAN single point (10 atoms, 144 k-points, spin-polarised, light settings): 7 s on 16 vCPUs (AMD EPYC).", "r²SCAN relaxation (5 atoms, 400 k-points, 5 steps): 11 s on 4 vCPUs (AMD EPYC).", "r²SCAN single point with band energies (5 atoms, 400 k-points, bands at 184 k-points): 21 s on 4 vCPUs (AMD EPYC).", "Together these used 11 vCPU-minutes."]}}